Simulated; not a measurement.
{"material": "Ca(111) on In₂O₃(110) (bixbyite structure)", "family": "metal films on ceramics with which they would react", "design": {"metal": "Ca(111)", "substrate": "In2O3(110)"}, "interface": "Ca(111) on In₂O₃(110) (bixbyite structure)", "metal_structure": "fcc", "model": "A clean film on a clean face, at 0 K. It is strained to a common cell with at least six of its atoms to a layer, and never to a smaller one or a multiple of that, even where the two lattices match, so it usually meets the face at many different sites. The work of adhesion is the work to part them, or twice the metal's surface energy if that is less. The contact angle follows from it by the Young–Dupré equation.", "method": "r²SCAN+rVV10 with PAW at 450 eV, in the DFT code. The learned potential PET-MAD searched for the face's reconstruction and the film's placing, and DFT relaxed the lowest that it found, with the ceramic's lower half held and the film's outer layers rigid. There is no dipole correction. Each material's crystal and surface energy, and an insulator's band edges, were calculated once beforehand, and aren't among this design's timed runs.", "check_against_measurements": {"summary": "This method failed its check. On 45 pairs that would react, changes in the work of adhesion were 1.3 J/m² from those of liquid drops, mostly read at second hand, where 0.45 was allowed and predicting none gives 0.94. Under half of the large changes had the right sign. The drops' works were divided by 0.78, for temperature. A real drop lies on the products of its reaction, while this film lies on the unreacted crystal. The angle was not scored, and the height and any barrier are unchecked.", "properties": {}}, "warnings": ["A barrier below about 1 eV may be no barrier at all, since r²SCAN's Fermi level stops near its own conduction edge, which lies up to 0.8 eV below HSE06's."], "caution": "Some of these results are doubtful; see the notes after them.", "work_of_adhesion_J_per_m2": 1.12, "work_to_part_J_per_m2": 3.28, "work_to_part_before_sides_relax_J_per_m2": 6.84, "work_to_part_by_PET_MAD_J_per_m2": 3.05, "given_back_as_sides_relax_J_per_m2": {"film": 0.44, "ceramic": 3.11}, "contact_angle_degrees": 0, "metal_surface_energy_J_per_m2": 0.56, "ceramic_surface_energy_mean_of_both_faces_J_per_m2": 1.53, "first_layer_above_highest_ceramic_atom_angstrom": -1.1, "first_layer_to_nearest_ceramic_atom": {"Ca–O": {"least_angstrom": 2.12, "mean_angstrom": 2.21, "film_atoms": 11, "film_atoms_near_the_least": 11, "near_means_within_angstrom": 0.35}, "Ca–In": {"least_angstrom": 2.87, "mean_angstrom": 3.18, "film_atoms": 11, "film_atoms_near_the_least": 7, "near_means_within_angstrom": 0.35}}, "in_the_top_angstrom_of_a_cell_of_the_bare_face": "6 O and 4 In", "area_angstrom2": 145.1, "film_principal_strains": [0.0272, -0.0367], "angle_as_laid_between_film_shortest_in_plane_bond_and_face_shortest_repeat_degrees": 11.4, "k_mesh": [3, 2, 1], "electron_barrier_with_HSE06_edges_eV": -0.82, "ceramic_HSE06_gap_on_its_mesh_eV": 2.65, "barrier_range_over_the_middle_atoms_eV": 1.02, "barrier_definition": "The bulk's HSE06 conduction edge, lined up on the electrostatic potential at the slab's middle atoms, less the slab's r²SCAN+rVV10 Fermi level. The range is the span of those atoms' line-ups. That span is between single sites of a thin, relaxed slab, and isn't the mean's error. In 173 test designs the innermost atoms alone moved the mean by at most about 0.25 eV.", "bulk_HSE06_and_r2SCAN_edges_seconds_on_16_CPUs": 905, "structure_relaxed_by_PET_MAD": {"cell_angstrom": [[5.848, 8.27, 0.0], [-11.695, 8.27, 0.0], [0.0, 0.0, 35.836]], "elements": ["O", "O", "O", "O", "In", "In", "O", "O", "In", "In", "In", "In", "O", "O", "In", "In", "O", "O", "O", "O", "In", "In", "O", "O", "O", "O", "O", "O", "In", "In", "In", "In", "O", "O", "O", "O", "O", "O", "In", "In", "O", "O", "O", "O", "In", "In", "O", "O", "In", "In", "In", "In", "O", "O", "In", "In", "O", "O", "O", "O", "In", "In", "O", "O", "O", "O", "O", "O", "In", "In", "In", "In", "O", "O", "O", "O", "O", "O", "In", "In", "O", "O", "O", "O", "In", "In", "O", "O", "In", "In", "In", "In", "O", "O", "In", "In", "O", "O", "O", "O", "In", "In", "O", "O", "O", "O", "O", "O", "In", "In", "In", "In", "O", "O", "O", "O", "O", "O", "In", "In", "O", "O", "O", "O", "In", "In", "O", "O", "In", "In", "In", "In", "O", "O", "In", "In", "O", "O", "O", "O", "In", "In", "O", "O", "O", "O", "O", "O", "In", "In", "In", "In", "O", "O", "O", "O", "O", "O", "In", "In", "Ca", "Ca", "Ca", "Ca", "Ca", "Ca", "Ca", "Ca", "Ca", "Ca", "Ca", "Ca", "Ca", "Ca", "Ca", "Ca", "Ca", "Ca", "Ca", "Ca", "Ca", "Ca", "Ca", "Ca", "Ca", "Ca", "Ca", "Ca", "Ca", "Ca", "Ca", "Ca", "Ca", "Ca", "Ca", "Ca", "Ca", "Ca", "Ca", "Ca", "Ca", "Ca", "Ca", "Ca"], "positions_angstrom": [[-5.221, 8.37, 5.5], [3.55, 8.37, 5.5], [-7.953, 10.324, 5.558], [0.818, 10.324, 5.558], [-10.026, 10.097, 5.794], [-1.255, 10.097, 5.794], [-5.594, 14.026, 5.714], [-2.67, 5.756, 5.714], [-7.319, 8.248, 5.914], [1.453, 8.248, 5.914], [-1.456, 4.133, 5.922], [-4.379, 12.403, 5.922], [-0.337, 2.392, 5.707], [-3.261, 10.662, 5.707], [4.131, 6.4, 6.093], [-4.64, 6.4, 6.093], [2.006, 6.178, 6.046], [-6.766, 6.178, 6.046], [-0.716, 8.102, 6.023], [-9.488, 8.102, 6.023], [-4.563, 9.436, 7.237], [-1.639, 1.166, 7.237], [-0.419, 5.175, 7.426], [-3.342, 13.445, 7.426], [1.941, 2.932, 7.524], [-0.983, 11.202, 7.524], [-5.404, 11.446, 7.482], [-2.48, 3.176, 7.482], [-7.52, 11.087, 7.577], [1.252, 11.087, 7.577], [-1.666, 6.943, 7.495], [-4.59, 15.213, 7.495], [-7.813, 13.185, 7.729], [-4.889, 4.915, 7.729], [-6.687, 9.05, 7.808], [2.084, 9.05, 7.808], [5.048, 7.526, 7.733], [-3.724, 7.526, 7.733], [1.675, 5.075, 7.827], [-7.096, 5.075, 7.827], [-9.633, 8.266, 9.02], [-0.861, 8.266, 9.02], [-3.616, 10.112, 9.082], [-0.692, 1.842, 9.082], [-1.258, 3.982, 9.168], [-4.182, 12.252, 9.168], [2.256, 6.555, 9.336], [-6.516, 6.555, 9.336], [1.457, 2.078, 9.428], [-1.467, 10.348, 9.428], [-7.294, 14.472, 9.388], [-4.37, 6.202, 9.388], [-5.154, 14.119, 9.417], [-2.23, 5.849, 9.417], [-7.517, 8.417, 9.639], [1.255, 8.417, 9.639], [-8.092, 10.565, 9.661], [0.68, 10.565, 9.661], [0.834, 4.162, 9.713], [-2.09, 12.432, 9.713], [-1.653, 7.364, 10.9], [-4.577, 15.634, 10.9], [-7.909, 13.163, 11.02], [-4.986, 4.893, 11.02], [-4.985, 11.644, 11.035], [-2.061, 3.374, 11.035], [4.91, 7.481, 11.066], [-3.862, 7.481, 11.066], [-4.188, 9.584, 11.177], [-1.264, 1.314, 11.177], [1.66, 5.449, 11.177], [-7.112, 5.449, 11.177], [-6.275, 9.175, 11.279], [2.497, 9.175, 11.279], [-10.742, 9.514, 11.336], [-1.97, 9.514, 11.336], [0.427, 7.261, 11.34], [-8.344, 7.261, 11.34], [-7.112, 11.231, 11.419], [-4.188, 2.961, 11.419], [0.701, 4.244, 12.689], [-2.228, 12.507, 12.669], [-1.959, 6.236, 12.723], [-4.877, 14.496, 12.722], [-7.099, 14.331, 12.678], [-4.183, 6.066, 12.678], [-8.336, 10.199, 12.978], [0.438, 10.175, 12.966], [-1.468, 4.138, 12.961], [-4.379, 12.398, 12.954], [-7.301, 8.279, 12.95], [1.479, 8.268, 12.946], [2.517, 6.356, 13.079], [-6.264, 6.372, 13.057], [1.262, 2.2, 13.186], [-1.655, 10.461, 13.221], [-3.864, 10.3, 13.283], [-0.957, 2.044, 13.255], [-6.527, 12.31, 13.381], [-3.617, 4.039, 13.398], [1.275, 5.302, 14.506], [-1.64, 13.562, 14.47], [-6.292, 9.3, 14.681], [2.473, 9.259, 14.669], [4.917, 7.033, 14.582], [-3.867, 7.068, 14.564], [0.459, 7.339, 14.67], [-8.329, 7.366, 14.675], [-1.634, 6.999, 14.715], [-4.554, 15.236, 14.726], [-7.512, 11.111, 14.807], [1.241, 11.076, 14.813], [-10.775, 9.066, 14.881], [-1.986, 9.085, 15.005], [-0.845, 4.917, 14.944], [-3.749, 13.151, 14.95], [2.052, 3.384, 15.012], [-0.87, 11.634, 14.978], [-4.206, 9.178, 15.043], [-1.3, 0.889, 14.981], [-6.688, 12.375, 16.458], [-3.757, 4.112, 16.491], [2.284, 5.882, 16.396], [-6.503, 6.006, 16.265], [1.607, 8.068, 16.337], [-7.163, 8.149, 16.323], [-0.829, 2.4, 16.523], [-3.718, 10.605, 16.646], [4.424, 6.169, 16.429], [-4.38, 6.18, 16.401], [-10.291, 10.324, 16.526], [-1.508, 10.358, 16.678], [-8.16, 10.007, 16.669], [0.634, 9.914, 16.64], [-4.534, 12.557, 16.789], [-1.613, 4.35, 16.794], [-2.265, 6.482, 16.785], [-5.127, 14.675, 16.836], [3.754, 8.134, 16.92], [-5.017, 8.149, 16.952], [-7.323, 11.18, 18.294], [-4.497, 2.924, 18.258], [-10.871, 9.188, 18.165], [-2.097, 9.459, 18.838], [0.513, 7.375, 18.089], [-8.099, 7.483, 18.208], [2.283, 3.54, 18.843], [-0.736, 11.841, 17.978], [1.438, 5.408, 18.282], [-7.427, 5.479, 18.077], [-4.424, 9.543, 18.506], [-1.423, 1.307, 18.35], [-0.527, 4.628, 18.602], [-3.448, 12.824, 18.663], [2.549, 6.335, 19.924], [-6.559, 5.598, 20.015], [-6.636, 13.544, 21.542], [-2.693, 4.343, 21.691], [-1.654, 7.2, 18.685], [-10.272, 7.162, 18.758], [-7.152, 15.471, 20.636], [-2.691, 20.949, 20.872], [-1.119, 16.066, 20.229], [-8.636, 18.852, 21.062], [-10.588, 16.295, 20.146], [-4.582, 18.46, 20.049], [-10.343, 21.875, 20.805], [-13.262, 19.88, 20.015], [-6.695, 21.583, 20.827], [-16.667, 20.829, 20.427], [-8.705, 25.325, 21.009], [-5.604, 17.651, 23.794], [-6.511, 13.723, 23.723], [-1.872, 18.248, 23.776], [-8.338, 20.736, 23.898], [-9.226, 16.694, 24.04], [-4.523, 21.251, 24.136], [-10.882, 23.7, 24.061], [-11.943, 19.636, 23.808], [-7.024, 24.287, 24.037], [-14.481, 22.759, 23.798], [-15.59, 19.058, 23.991], [-3.907, 19.182, 27.132], [-4.97, 15.423, 27.132], [-6.033, 11.664, 27.132], [-6.565, 22.189, 27.132], [-7.628, 18.43, 27.132], [-8.691, 14.671, 27.132], [-9.223, 25.196, 27.132], [-10.286, 21.437, 27.132], [-11.349, 17.678, 27.132], [-12.944, 24.445, 27.132], [-14.008, 20.686, 27.132], [-7.096, 16.175, 30.336], [-2.312, 20.686, 30.336], [-3.375, 16.926, 30.336], [-9.755, 19.182, 30.336], [-10.818, 15.423, 30.336], [-6.033, 19.934, 30.336], [-12.413, 22.189, 30.336], [-13.476, 18.43, 30.336], [-8.691, 22.941, 30.336], [-16.134, 21.437, 30.336], [-11.349, 25.948, 30.336]]}, "structure_relaxed_by_DFT": {"cell_angstrom": [[5.848, 8.27, 0.0], [-11.695, 8.27, 0.0], [0.0, 0.0, 35.836]], "elements": ["O", "O", "O", "O", "In", "In", "O", "O", "In", "In", "In", "In", "O", "O", "In", "In", "O", "O", "O", "O", "In", "In", "O", "O", "O", "O", "O", "O", "In", "In", "In", "In", "O", "O", "O", "O", "O", "O", "In", "In", "O", "O", "O", "O", "In", "In", "O", "O", "In", "In", "In", "In", "O", "O", "In", "In", "O", "O", "O", "O", "In", "In", "O", "O", "O", "O", "O", "O", "In", "In", "In", "In", "O", "O", "O", "O", "O", "O", "In", "In", "O", "O", "O", "O", "In", "In", "O", "O", "In", "In", "In", "In", "O", "O", "In", "In", "O", "O", "O", "O", "In", "In", "O", "O", "O", "O", "O", "O", "In", "In", "In", "In", "O", "O", "O", "O", "O", "O", "In", "In", "O", "O", "O", "O", "In", "In", "O", "O", "In", "In", "In", "In", "O", "O", "In", "In", "O", "O", "O", "O", "In", "In", "O", "O", "O", "O", "O", "O", "In", "In", "In", "In", "O", "O", "O", "O", "O", "O", "In", "In", "Ca", "Ca", "Ca", "Ca", "Ca", "Ca", "Ca", "Ca", "Ca", "Ca", "Ca", "Ca", "Ca", "Ca", "Ca", "Ca", "Ca", "Ca", "Ca", "Ca", "Ca", "Ca", "Ca", "Ca", "Ca", "Ca", "Ca", "Ca", "Ca", "Ca", "Ca", "Ca", "Ca", "Ca", "Ca", "Ca", "Ca", "Ca", "Ca", "Ca", "Ca", "Ca", "Ca", "Ca"], "positions_angstrom": [[-5.221, 8.37, 5.5], [3.55, 8.37, 5.5], [-7.953, 10.324, 5.558], [0.818, 10.324, 5.558], [-10.026, 10.097, 5.794], [-1.255, 10.097, 5.794], [-5.594, 14.026, 5.714], [-2.67, 5.756, 5.714], [-7.319, 8.248, 5.914], [1.453, 8.248, 5.914], [-1.456, 4.133, 5.922], [-4.379, 12.403, 5.922], [-0.337, 2.392, 5.707], [-3.261, 10.662, 5.707], [4.131, 6.4, 6.093], [-4.64, 6.4, 6.093], [2.006, 6.178, 6.046], [-6.766, 6.178, 6.046], [-0.716, 8.102, 6.023], [-9.488, 8.102, 6.023], [-4.563, 9.436, 7.237], [-1.639, 1.166, 7.237], [-0.419, 5.175, 7.426], [-3.342, 13.445, 7.426], [1.941, 2.932, 7.524], [-0.983, 11.202, 7.524], [-5.404, 11.446, 7.482], [-2.48, 3.176, 7.482], [-7.52, 11.087, 7.577], [1.252, 11.087, 7.577], [-1.666, 6.943, 7.495], [-4.59, 15.213, 7.495], [-7.813, 13.185, 7.729], [-4.889, 4.915, 7.729], [-6.687, 9.05, 7.808], [2.084, 9.05, 7.808], [5.048, 7.526, 7.733], [-3.724, 7.526, 7.733], [1.675, 5.075, 7.827], [-7.096, 5.075, 7.827], [-9.633, 8.266, 9.02], [-0.861, 8.266, 9.02], [-3.616, 10.112, 9.082], [-0.692, 1.842, 9.082], [-1.258, 3.982, 9.168], [-4.182, 12.252, 9.168], [2.256, 6.555, 9.336], [-6.516, 6.555, 9.336], [1.457, 2.078, 9.428], [-1.467, 10.348, 9.428], [-7.294, 14.472, 9.388], [-4.37, 6.202, 9.388], [-5.154, 14.119, 9.417], [-2.23, 5.849, 9.417], [-7.517, 8.417, 9.639], [1.255, 8.417, 9.639], [-8.092, 10.565, 9.661], [0.68, 10.565, 9.661], [0.834, 4.162, 9.713], [-2.09, 12.432, 9.713], [-1.653, 7.364, 10.9], [-4.577, 15.634, 10.9], [-7.909, 13.163, 11.02], [-4.986, 4.893, 11.02], [-4.985, 11.644, 11.035], [-2.061, 3.374, 11.035], [4.91, 7.481, 11.066], [-3.862, 7.481, 11.066], [-4.188, 9.584, 11.177], [-1.264, 1.314, 11.177], [1.66, 5.449, 11.177], [-7.112, 5.449, 11.177], [-6.275, 9.175, 11.279], [2.497, 9.175, 11.279], [-10.742, 9.514, 11.336], [-1.97, 9.514, 11.336], [0.427, 7.261, 11.34], [-8.344, 7.261, 11.34], [-7.112, 11.231, 11.419], [-4.188, 2.961, 11.419], [0.709, 4.234, 12.661], [-2.218, 12.496, 12.645], [-1.967, 6.237, 12.702], [-4.88, 14.495, 12.698], [-7.097, 14.33, 12.697], [-4.184, 6.064, 12.717], [-8.345, 10.211, 12.948], [0.433, 10.18, 12.946], [-1.464, 4.13, 12.963], [-4.372, 12.389, 12.959], [-7.307, 8.287, 12.954], [1.475, 8.276, 12.959], [2.517, 6.359, 13.045], [-6.266, 6.376, 13.024], [1.26, 2.198, 13.202], [-1.656, 10.456, 13.238], [-3.871, 10.28, 13.264], [-0.957, 2.027, 13.241], [-6.524, 12.303, 13.349], [-3.613, 4.022, 13.356], [1.288, 5.302, 14.488], [-1.619, 13.562, 14.46], [-6.305, 9.302, 14.639], [2.478, 9.26, 14.651], [4.913, 7.01, 14.599], [-3.884, 7.003, 14.634], [0.457, 7.334, 14.654], [-8.335, 7.367, 14.641], [-1.639, 6.988, 14.706], [-4.553, 15.234, 14.712], [-7.508, 11.115, 14.793], [1.248, 11.086, 14.808], [-10.767, 9.064, 14.871], [-1.994, 9.074, 14.97], [-0.823, 4.896, 14.897], [-3.728, 13.144, 14.907], [2.054, 3.378, 15.001], [-0.869, 11.633, 14.966], [-4.217, 9.141, 15.026], [-1.294, 0.874, 14.983], [-6.653, 12.349, 16.412], [-3.722, 4.058, 16.433], [2.3, 5.9, 16.343], [-6.512, 6.027, 16.24], [1.616, 8.072, 16.328], [-7.172, 8.142, 16.299], [-0.798, 2.396, 16.518], [-3.699, 10.62, 16.601], [4.462, 6.176, 16.498], [-4.349, 6.2, 16.593], [-10.273, 10.312, 16.539], [-1.506, 10.329, 16.666], [-8.148, 10.0, 16.664], [0.628, 9.907, 16.623], [-4.515, 12.563, 16.746], [-1.612, 4.341, 16.739], [-2.167, 6.487, 16.756], [-5.058, 14.68, 16.798], [3.76, 8.166, 16.915], [-5.058, 8.24, 16.926], [-7.322, 11.205, 18.246], [-4.513, 2.932, 18.205], [-10.886, 9.143, 18.152], [-2.123, 9.391, 18.742], [0.56, 7.383, 18.095], [-8.113, 7.481, 18.198], [2.251, 3.475, 18.757], [-0.75, 11.809, 17.988], [1.478, 5.392, 18.21], [-7.388, 5.479, 18.055], [-4.413, 9.606, 18.446], [-1.389, 1.328, 18.324], [-0.494, 4.651, 18.523], [-3.428, 12.822, 18.625], [2.579, 6.277, 19.866], [-6.637, 5.594, 20.046], [-6.644, 13.486, 21.477], [-2.758, 4.326, 21.564], [-1.578, 7.151, 18.647], [-10.256, 7.118, 18.733], [-7.147, 15.412, 20.568], [-2.704, 20.896, 20.8], [-1.152, 16.092, 20.159], [-8.722, 18.82, 21.011], [-10.6, 16.169, 20.183], [-4.532, 18.372, 20.013], [-10.331, 21.921, 20.557], [-13.349, 19.886, 19.976], [-6.708, 21.466, 20.699], [-16.71, 20.778, 20.314], [-8.666, 25.252, 20.872], [-5.658, 17.652, 23.714], [-6.552, 13.698, 23.635], [-1.92, 18.222, 23.716], [-8.375, 20.762, 23.752], [-9.248, 16.685, 23.976], [-4.572, 21.267, 23.993], [-10.905, 23.683, 23.959], [-11.98, 19.655, 23.735], [-7.038, 24.295, 23.957], [-14.553, 22.754, 23.564], [-15.626, 19.024, 23.863], [-3.9, 19.195, 27.017], [-4.963, 15.436, 27.017], [-6.026, 11.677, 27.017], [-6.558, 22.202, 27.017], [-7.621, 18.443, 27.017], [-8.684, 14.684, 27.017], [-9.216, 25.21, 27.017], [-10.279, 21.45, 27.017], [-11.342, 17.691, 27.017], [-12.937, 24.458, 27.017], [-14.0, 20.699, 27.017], [-7.089, 16.188, 30.22], [-2.305, 20.699, 30.22], [-3.368, 16.94, 30.22], [-9.747, 19.195, 30.22], [-10.81, 15.436, 30.22], [-6.026, 19.947, 30.22], [-12.405, 22.202, 30.22], [-13.469, 18.443, 30.22], [-8.684, 22.954, 30.22], [-16.127, 21.45, 30.22], [-11.342, 25.961, 30.22]]}, "work_of_adhesion_is_capped": "The calculated work to part is larger than the metal's own work of cohesion, so the work of adhesion is the latter. The work to part is the interface's, and a margin of under about 0.1 J/m² doesn't settle which would break first.", "notes_on_the_results": {"known_limit": "The size of a negative barrier is unsure. Such a value says only that this method finds no barrier, with r²SCAN+rVV10's Fermi level above even HSE06's bulk conduction edge. Electrons can then enter the ceramic and bend its bands over 1 to 3 nm, so the value depends on the depth at which it's read, which here is the middle of a thin slab. On TiO₂ and titanates, and less so on NaTaO₃ and WO₃, a negative value may come more from the line-up than from bending, as it depends on which atoms place the edge. Which atoms place the edge correctly wasn't established.", "warnings": ["This interface has reacted: the film has pulled 2 O out of place, breaking each one's shortest bond to the ceramic. So these works are not those of an intact interface.", "The first layer's atoms have moved sideways against one another by 1.4 Å in rms, so that layer has turned or rearranged under the rest of the film, and the results are for that structure. In PET-MAD this placing takes 3.05 J/m² to part, against a median of 2.86 for all 16.", "The ceramic's top, from which the height is taken, is at its highest O, and 3.05 Å above the bare face's. Of the atoms in its outer 1 Å, 8 of 12 O have risen by 0.13 to 3.05 Å, 6 of 8 In have risen by 0.11 to 0.46 Å, 3 of 12 O have sunk by 0.14 to 0.20 Å and 1 of 8 In has sunk by 0.14 Å. The rest have kept their heights within 0.1 Å.", "In every placing that PET-MAD tried, some atom left its layer, so this interface is not abrupt.", "By PET-MAD's energies of known phases, these two would react, by 1.30 eV an atom. This is their contact before any new phase has grown."]}, "run_times": ["search of a film's placings with PET-MAD (204 atoms): 409 s on 16 vCPUs (AMD EPYC).", "r²SCAN+rVV10 relaxation of a slab (204 atoms): 614 s on 60 vCPUs (Intel Xeon).", "r²SCAN+rVV10 relaxation of a slab, 7 runs (44 to 160 atoms): 62 to 4,835 s each on 16 vCPUs (Intel Xeon).", "r²SCAN+rVV10 levels of a slab (204 atoms): 117 s on 60 vCPUs (Intel Xeon)."]}